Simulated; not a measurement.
{"formula": "KTl2VCl5", "space_group": "Immm", "property": "band gap", "method": {"name": "HSE06, without phonons or spin–orbit coupling, but for the values that name the coupling", "program": "dft", "known_error": "In our tests on 44 magnetic insulators of 3d metals, HSE06 missed the measured gap, mostly an edge of absorption, by 0.7 eV on average, and was usually too wide."}, "notes": ["Whether the gap is direct is judged in the zone of the magnetic cell, which is twice as large as the crystal's primitive cell and folds its bands.", "Excitations within a partly filled d shell can absorb light far below this gap.", "That is with the moments along c, and is only an estimate, since a magnet's band edges may be other states in the two methods.", "The remaining notes are on the crystal's structure and ground state.", "r²SCAN+U+rVV10 can choose the wrong magnetic order, or give one to a crystal that really has none."], "structure": {"cell": {"a": 4.811, "b": 7.093, "c": 15.078}, "sites": [["K", "2a", 0, 0, 0], ["Tl", "4j", 0.5, 0, 0.2941], ["V", "2c", 0.5, 0.5, 0], ["Cl", "2d", 0.5, 0, 0.5], ["Cl", "8l", 0, 0.2486, 0.3824]], "relaxed_in": "r²SCAN+U+rVV10 (U = 1 eV on V)", "starting_structure": "a calculated one from the Alexandria database"}, "values": {"band_gap_eV": 3.4, "gap_type": "indirect", "least_direct_gap_eV": 3.44, "band_gap_with_spin_orbit_eV": 3.17, "sizes_of_the_largest_moments_within_atomic_spheres_μB": {"V": 2.43}}, "ground_state": {"method": "r²SCAN+U+rVV10", "program": "dft", "energy_above_hull_meV_per_atom": 46, "band_gap_eV": 2.61, "band_gap_with_spin_orbit_eV": 2.38, "magnetic_order": "antiferromagnetic"}, "notes_on_the_results": {"notes": ["The gap with spin–orbit coupling is HSE06's, less the 0.23 eV that the coupling takes from the gap in r²SCAN+U+rVV10 on this structure."]}, "run_times": {"this_property": ["HSE06 single point with band energies (18 atoms, 15 k-points, bands at 7 k-points, spin-polarised): 53 s on 16 vCPUs (Intel Xeon)."]}}